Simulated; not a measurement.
{"material": "HfSi on CdSe(0001)", "family": "semiconductors under one contact", "design": {"semiconductor": "CdSe", "face": "(0001)", "contact": "HfSi"}, "name": "HfSi on CdSe(0001)", "semiconductor": "CdSe", "semiconductor_face": "(0001)", "contact": "HfSi", "contact_structure": "FeB type", "contact_space_group": "Pnma", "spin": "none, so any magnetic order is left out", "terminating_element": null, "segregated_element": null, "method": "Periodic cells of alternating semiconductor and contact, each with two interfaces and its own orientation of the contact, which takes the strain. The learned potential PET-MAD chose each cell's endings and arrangement. Our DFT code then relaxed all but the semiconductor's middle in r²SCAN (PAW, 480 eV). A barrier joins r²SCAN's Fermi level to the bulk's HSE06 band edges through the electrostatic potential in that middle, with spin–orbit coupling in the valence edge. It is the named face's, and the interface energy is the mean of that face's and the opposite one's. The interface energy is against the bulk semiconductor and the strained contact, whose strain energy is the learned potential's, at the chemical potentials given, which are in the middle of any range that is left free, and against the pure element for any added atoms. That with no reservoir has each cell at the potentials that favour it least, of those that the two crystals allow. A relaxation has settled once its forces are under 0.12 eV/Å and the next step promises under 0.03 eV, or once they are under 0.35 eV/Å and two steps have gained under 0.03 eV.", "check_against_measurements": {"summary": "The calculated electron barriers were compared with 84 published values, for cleanly laid metals and a few silicides on 16 semiconductors, and their difference between two semiconductors under one contact was 0.42 eV off (root mean square), or 0.38 eV without two partly finished cases. Diamond, SiC, GaN and ZnO were then set aside, as their barriers had been 0.6 to 1.2 eV off in separate checks of changing the contact, and on the other eleven it was 0.30 eV off, against 0.58 eV for predicting none, with barriers that were 0.16 eV too low on average, and nearly 0.4 eV on ZnS, ZnTe and CdTe. The difference between two contacts on one III–V crystal was worse than predicting none, and so was that between two nitrides or other such compounds on Si or Ge. On Ge, counting a later comparison, six of the seven contacts that were calculated under 0.35 eV measure 0.49 to 0.60. The ordered alloys, InAs, GaSb, AlSb, AlP, BP, BAs, BeTe, CdSe, the polar faces of CdS, compound contacts on any of these but Si and Ge, hole barriers, interface energies and the effect of changing the face are unchecked.", "properties": {"electron barrier": {"bar": "missed, with an error in a change of 0.42 eV, against a bar of 0.40 and 1.50 for predicting no change, once two partly finished cases are counted", "least_change_taken_as_resolved": "0.45 eV"}}, "failed": {"a barrier's change between two contacts on one III–V crystal": "an error in a change of 0.22 eV, against a bar of 0.40 and 0.17 for predicting no change", "a barrier's change between two nitrides or other such compounds on Si or Ge": "an error in a change of 0.36 eV, against a bar of 0.40 and 0.26 for predicting no change"}}, "notes": ["on this polar face the barrier is rough, as the potential's slope in the semiconductor's middle is followed in a straight line to the face", "every interface is clean and at 0 K; the search lets the outer 3 to 4 Å of each crystal mix, which for a reactive metal can take up most or all of the contact, as that may be only 11 Å thick", "the search is short and can miss the lowest arrangement, and the barriers have no image lowering or band bending", "the k-mesh is shifted to leave out the zone's centre, so states at a band's very edge aren't sampled; a negative barrier means that the Fermi level lies in the band, and its size is rough", "VASP supplied the band edges' small steps from the k-mesh to the true extrema, and the spin–orbit shift", "the search could add or remove outer atoms, so the element that meets the contact needn't be the one that usually ends this face"], "caution": "Some of these results are doubtful; see the notes after them.", "electron_barrier_eV": -0.58, "hole_barrier_eV": 1.99, "hse06_band_gap_eV": 1.41, "interface_energy_J_per_m2": 0.06, "interface_energy_with_no_reservoir_J_per_m2": 1.24, "values_are": "means over the cells", "cells_without_a_result": 0, "barrier_standard_error_eV": 0.1, "barrier_standard_error_is": "from the 0.14 eV by which such a contact's cells usually scatter", "chemical_potentials_against_the_elements_eV": {"Cd": -0.76, "Se": -0.76, "Hf": -0.86, "Si": -0.86}, "cells": [{"contact_face": "(100)", "contact_strains_percent": [4.0, -0.2], "area_angstrom2": 81.8, "formula": "Cd34Hf32Se42Si24", "electron_barrier_eV": -0.54, "hole_barrier_eV": 1.95, "interface_energy_J_per_m2": -0.12, "rough_electron_barrier_at_the_opposite_face_eV": 0.25, "k_mesh": [4, 4, 1], "largest_force_eV_per_angstrom": 0.083, "relaxation_settled": true, "thickest_mixed_layer_angstrom": 0.0, "contact_atoms": 56, "contact_atoms_over_3.6_angstrom_from_the_semiconductors": 34, "structure_from_the_learned_potential": {"lattice_angstrom": [[0.0, 7.528, 0.0], [-10.865, -3.764, 0.0], [2.566, -0.567, 38.954]], "species": ["Si", "Si", "Si", "Si", "Si", "Si", "Si", "Si", "Hf", "Hf", "Hf", "Hf", "Hf", "Hf", "Hf", "Hf", "Se", "Se", "Se", "Se", "Se", "Se", "Cd", "Cd", "Cd", "Cd", "Se", "Se", "Se", "Se", "Se", "Cd", "Cd", "Cd", "Cd", "Cd", "Se", "Se", "Se", "Se", "Se", "Cd", "Cd", "Cd", "Cd", "Cd", "Se", "Se", "Se", "Se", "Se", "Cd", "Cd", "Cd", "Cd", "Cd", "Se", "Se", "Se", "Se", "Se", "Cd", "Cd", "Cd", "Cd", "Cd", "Se", "Se", "Se", "Se", "Se", "Cd", "Cd", "Cd", "Cd", "Cd", "Se", "Se", "Se", "Se", "Se", "Cd", "Cd", "Cd", "Cd", "Cd", "Se", "Se", "Se", "Se", "Se", "Se", "Hf", "Hf", "Hf", "Hf", "Hf", "Hf", "Hf", "Hf", "Si", "Si", "Si", "Si", "Si", "Si", "Si", "Si", "Hf", "Hf", "Hf", "Hf", "Hf", "Hf", "Hf", "Hf", "Si", "Si", "Si", "Si", "Si", "Si", "Si", "Si", "Hf", "Hf", "Hf", "Hf", "Hf", "Hf", "Hf", "Hf"], "cartesian_positions_angstrom": [[-7.486, 4.911, -17.078], [-7.51, 1.143, -17.05], [-2.08, 4.901, -17.002], [-2.069, 1.135, -16.99], [-6.07, 3.009, -16.392], [-6.066, -0.706, -16.363], [-0.624, 6.773, -16.364], [-0.624, 3.018, -16.359], [-8.857, 3.052, -15.674], [-8.852, -0.763, -15.658], [-3.49, 3.013, -15.609], [-3.478, -0.735, -15.591], [-6.127, 4.904, -14.572], [-6.194, 1.183, -14.447], [-0.643, 1.116, -14.365], [-0.767, 4.889, -14.366], [-8.902, 1.16, -13.787], [-8.741, -2.631, -13.715], [-3.477, 4.879, -13.676], [-3.569, 1.162, -13.642], [-0.705, 6.779, -12.53], [-0.547, 2.969, -12.51], [-5.326, -1.007, -12.092], [-6.224, 3.332, -12.074], [-7.455, 0.701, -11.508], [-1.966, 1.228, -10.958], [-4.233, -0.053, -9.65], [-6.518, 3.776, -9.401], [-8.621, 0.081, -9.28], [-2.266, 3.672, -9.415], [-0.098, 0.106, -9.196], [-10.935, -1.148, -8.373], [-6.461, -1.241, -8.406], [-8.735, 2.619, -8.409], [-2.157, 6.15, -8.404], [-4.386, 2.492, -8.4], [-10.865, -1.255, -5.757], [-6.519, -1.255, -5.757], [-8.692, 2.509, -5.757], [-2.173, 6.273, -5.757], [-4.346, 2.509, -5.757], [-8.692, 0.0, -4.877], [-4.346, 0.0, -4.877], [-6.519, 3.764, -4.877], [0.0, 0.0, -4.877], [-2.173, 3.764, -4.877], [-8.692, 0.0, -2.212], [-4.346, 0.0, -2.212], [-6.519, 3.764, -2.212], [0.0, 0.0, -2.212], [-2.173, 3.764, -2.212], [-10.865, -1.255, -1.332], [-6.519, -1.255, -1.332], [-8.692, 2.509, -1.332], [-2.173, 6.273, -1.332], [-4.346, 2.509, -1.332], [-10.865, -1.255, 1.332], [-6.519, -1.255, 1.332], [-8.692, 2.509, 1.332], [-2.173, 6.273, 1.332], [-4.346, 2.509, 1.332], [-8.692, 0.0, 2.212], [-4.346, 0.0, 2.212], [-6.519, 3.764, 2.212], [0.0, 0.0, 2.212], [-2.173, 3.764, 2.212], [-8.692, 0.0, 4.877], [-4.346, 0.0, 4.877], [-6.519, 3.764, 4.877], [0.0, 0.0, 4.877], [-2.173, 3.764, 4.877], [-10.865, -1.255, 5.757], [-6.519, -1.255, 5.757], [-8.692, 2.509, 5.757], [-2.173, 6.273, 5.757], [-4.346, 2.509, 5.757], [-10.869, -1.271, 8.469], [-6.56, -1.268, 8.396], [-8.662, 2.486, 8.4], [-2.159, 6.269, 8.564], [-4.333, 2.493, 8.461], [-2.169, 3.714, 9.296], [-4.41, -0.021, 9.266], [-6.536, 3.759, 9.233], [-10.782, -3.773, 9.311], [-8.679, -0.002, 9.279], [-5.85, 0.582, 11.677], [-9.375, -3.182, 11.727], [-5.943, 4.316, 11.799], [-9.282, 0.551, 11.842], [-2.231, 2.505, 12.258], [-2.228, 6.221, 12.32], [0.326, 6.237, 13.218], [0.318, 2.437, 13.233], [-4.814, 2.429, 13.256], [-4.821, -1.283, 13.244], [-7.61, 4.324, 14.04], [-7.579, 0.557, 14.049], [-2.186, 0.581, 14.316], [-2.179, 4.339, 14.322], [0.417, 4.34, 15.114], [-4.956, 4.34, 15.123], [0.414, 0.567, 15.126], [-4.96, 0.57, 15.145], [-8.906, 2.446, 15.513], [-8.91, -1.312, 15.517], [-3.497, -1.305, 15.739], [-3.498, 2.457, 15.74], [-6.316, -1.318, 16.51], [-0.84, 2.459, 16.604], [-6.314, 2.462, 16.508], [-0.84, 6.218, 16.608], [-3.566, 4.339, 17.649], [-8.98, -3.194, 17.553], [-3.564, 0.575, 17.652], [-8.982, 0.571, 17.553], [-6.217, 4.337, 18.493], [-0.755, 0.574, 18.543], [-6.223, 0.572, 18.482], [-0.756, 4.336, 18.548], [-2.234, 6.22, 19.11], [-7.688, -1.311, 19.063], [-2.233, 2.459, 19.112], [-7.687, 2.454, 19.064], [-4.891, -1.296, 19.967], [0.561, 2.451, 20.0], [-4.893, 2.448, 19.966], [0.562, 6.22, 19.997], [-2.174, 4.346, 21.062], [-7.618, 4.336, 21.022], [-2.17, 0.573, 21.057], [-7.621, 0.568, 21.018]]}, "structure_relaxed_in_r2scan": {"lattice_angstrom": [[0.0, 7.528, 0.0], [-10.865, -3.764, 0.0], [2.55, -0.548, 38.894]], "species": ["Si", "Si", "Si", "Si", "Si", "Si", "Si", "Si", "Hf", "Hf", "Hf", "Hf", "Hf", "Hf", "Hf", "Hf", "Se", "Se", "Se", "Se", "Se", "Se", "Cd", "Cd", "Cd", "Cd", "Se", "Se", "Se", "Se", "Se", "Cd", "Cd", "Cd", "Cd", "Cd", "Se", "Se", "Se", "Se", "Se", "Cd", "Cd", "Cd", "Cd", "Cd", "Se", "Se", "Se", "Se", "Se", "Cd", "Cd", "Cd", "Cd", "Cd", "Se", "Se", "Se", "Se", "Se", "Cd", "Cd", "Cd", "Cd", "Cd", "Se", "Se", "Se", "Se", "Se", "Cd", "Cd", "Cd", "Cd", "Cd", "Se", "Se", "Se", "Se", "Se", "Cd", "Cd", "Cd", "Cd", "Cd", "Se", "Se", "Se", "Se", "Se", "Se", "Hf", "Hf", "Hf", "Hf", "Hf", "Hf", "Hf", "Hf", "Si", "Si", "Si", "Si", "Si", "Si", "Si", "Si", "Hf", "Hf", "Hf", "Hf", "Hf", "Hf", "Hf", "Hf", "Si", "Si", "Si", "Si", "Si", "Si", "Si", "Si", "Hf", "Hf", "Hf", "Hf", "Hf", "Hf", "Hf", "Hf"], "cartesian_positions_angstrom": [[-7.471, 4.899, -17.095], [-7.496, 1.128, -17.074], [-2.083, 4.891, -17.032], [-2.071, 1.121, -17.018], [-6.058, 3.002, -16.402], [-6.062, -0.726, -16.361], [-0.605, 6.762, -16.336], [-0.616, 2.998, -16.339], [-8.81, 3.031, -15.694], [-8.813, -0.772, -15.69], [-3.474, 3.006, -15.633], [-3.461, -0.756, -15.622], [-6.155, 4.883, -14.586], [-6.22, 1.186, -14.47], [-0.627, 1.111, -14.31], [-0.801, 4.866, -14.344], [-8.949, 1.125, -13.821], [-8.786, -2.639, -13.751], [-3.485, 4.869, -13.692], [-3.583, 1.142, -13.67], [-0.685, 6.741, -12.479], [-0.556, 2.965, -12.435], [-5.355, -1.075, -12.105], [-6.243, 3.361, -12.05], [-7.416, 0.746, -11.558], [-1.993, 1.173, -11.069], [-4.235, -0.013, -9.618], [-6.512, 3.801, -9.349], [-8.632, 0.093, -9.302], [-2.265, 3.706, -9.385], [-0.093, 0.115, -9.18], [-10.934, -1.132, -8.413], [-6.478, -1.214, -8.428], [-8.738, 2.625, -8.44], [-2.168, 6.172, -8.431], [-4.375, 2.493, -8.417], [-10.865, -1.255, -5.757], [-6.519, -1.255, -5.757], [-8.692, 2.509, -5.757], [-2.173, 6.273, -5.757], [-4.346, 2.509, -5.757], [-8.692, 0.0, -4.877], [-4.346, 0.0, -4.877], [-6.519, 3.764, -4.877], [0.0, 0.0, -4.877], [-2.173, 3.764, -4.877], [-8.692, 0.0, -2.212], [-4.346, 0.0, -2.212], [-6.519, 3.764, -2.212], [0.0, 0.0, -2.212], [-2.173, 3.764, -2.212], [-10.865, -1.255, -1.332], [-6.519, -1.255, -1.332], [-8.692, 2.509, -1.332], [-2.173, 6.273, -1.332], [-4.346, 2.509, -1.332], [-10.865, -1.255, 1.332], [-6.519, -1.255, 1.332], [-8.692, 2.509, 1.332], [-2.173, 6.273, 1.332], [-4.346, 2.509, 1.332], [-8.692, 0.0, 2.212], [-4.346, 0.0, 2.212], [-6.519, 3.764, 2.212], [0.0, 0.0, 2.212], [-2.173, 3.764, 2.212], [-8.692, 0.0, 4.877], [-4.346, 0.0, 4.877], [-6.519, 3.764, 4.877], [0.0, 0.0, 4.877], [-2.173, 3.764, 4.877], [-10.865, -1.255, 5.757], [-6.519, -1.255, 5.757], [-8.692, 2.509, 5.757], [-2.173, 6.273, 5.757], [-4.346, 2.509, 5.757], [-10.88, -1.288, 8.445], [-6.546, -1.291, 8.391], [-8.673, 2.472, 8.387], [-2.173, 6.258, 8.547], [-4.329, 2.48, 8.457], [-2.163, 3.699, 9.368], [-4.42, -0.034, 9.353], [-6.548, 3.728, 9.286], [-10.794, -3.797, 9.373], [-8.672, -0.032, 9.295], [-5.876, 0.598, 11.715], [-9.389, -3.157, 11.708], [-5.941, 4.323, 11.828], [-9.323, 0.557, 11.816], [-2.2, 2.507, 12.235], [-2.189, 6.226, 12.308], [0.334, 6.25, 13.221], [0.32, 2.45, 13.239], [-4.732, 2.446, 13.246], [-4.724, -1.28, 13.229], [-7.65, 4.316, 14.034], [-7.619, 0.567, 14.027], [-2.186, 0.58, 14.337], [-2.187, 4.349, 14.336], [0.409, 4.35, 15.107], [-4.928, 4.347, 15.097], [0.414, 0.577, 15.123], [-4.923, 0.574, 15.112], [-8.898, 2.444, 15.516], [-8.898, -1.307, 15.509], [-3.486, -1.302, 15.747], [-3.491, 2.46, 15.742], [-6.311, -1.305, 16.438], [-0.832, 2.467, 16.577], [-6.308, 2.462, 16.436], [-0.83, 6.222, 16.582], [-3.561, 4.342, 17.631], [-8.981, -3.19, 17.537], [-3.56, 0.581, 17.634], [-8.986, 0.569, 17.542], [-6.211, 4.34, 18.42], [-0.757, 0.579, 18.503], [-6.22, 0.576, 18.421], [-0.756, 4.342, 18.51], [-2.249, 6.224, 19.09], [-7.694, -1.312, 19.019], [-2.247, 2.46, 19.094], [-7.699, 2.454, 19.017], [-4.903, -1.296, 19.891], [0.564, 2.457, 19.944], [-4.907, 2.457, 19.887], [0.562, 6.226, 19.945], [-2.188, 4.351, 21.008], [-7.639, 4.332, 20.962], [-2.182, 0.574, 21.009], [-7.649, 0.572, 20.953]]}}, {"contact_face": "(101)", "contact_strains_percent": [0.7, -0.2], "area_angstrom2": 65.4, "formula": "Cd27Hf29Se33Si24", "electron_barrier_eV": -0.62, "hole_barrier_eV": 2.03, "interface_energy_J_per_m2": 0.24, "rough_electron_barrier_at_the_opposite_face_eV": 0.22, "depth_of_the_deepest_atom_whose_bonding_differs_from_the_bulks_angstrom": 3.5, "k_mesh": [4, 4, 1], "largest_force_eV_per_angstrom": 0.075, "relaxation_settled": true, "thickest_mixed_layer_angstrom": 0.0, "contact_atoms": 53, "contact_atoms_over_3.6_angstrom_from_the_semiconductors": 37, "structure_from_the_learned_potential": {"lattice_angstrom": [[0.0, 7.528, 0.0], [-8.692, 0.0, 0.0], [1.194, -1.484, 40.303]], "species": ["Hf", "Hf", "Si", "Si", "Si", "Si", "Si", "Si", "Si", "Hf", "Hf", "Si", "Hf", "Hf", "Hf", "Hf", "Se", "Se", "Se", "Se", "Cd", "Cd", "Cd", "Se", "Se", "Se", "Se", "Cd", "Cd", "Cd", "Cd", "Se", "Se", "Se", "Se", "Cd", "Cd", "Cd", "Cd", "Se", "Se", "Se", "Se", "Cd", "Cd", "Cd", "Cd", "Se", "Se", "Se", "Se", "Cd", "Cd", "Cd", "Cd", "Se", "Se", "Se", "Se", "Cd", "Cd", "Cd", "Cd", "Se", "Se", "Se", "Se", "Cd", "Cd", "Cd", "Cd", "Se", "Se", "Se", "Se", "Se", "Hf", "Hf", "Hf", "Hf", "Hf", "Hf", "Hf", "Si", "Si", "Si", "Si", "Si", "Si", "Si", "Si", "Hf", "Hf", "Hf", "Hf", "Hf", "Hf", "Hf", "Hf", "Si", "Si", "Si", "Si", "Si", "Si", "Si", "Si", "Hf", "Hf", "Hf", "Hf", "Hf", "Hf"], "cartesian_positions_angstrom": [[-8.578, 2.299, -17.307], [-8.581, 6.055, -17.286], [-1.838, 0.416, -17.248], [-1.842, 4.174, -17.247], [-5.737, 2.293, -16.873], [-5.741, 6.06, -16.88], [-7.082, 0.42, -16.079], [-7.07, 4.165, -16.065], [-2.274, 6.059, -15.782], [-4.217, 4.184, -15.739], [-4.219, 0.408, -15.736], [-2.23, 2.296, -15.696], [-0.641, 0.364, -14.605], [-0.635, 4.226, -14.599], [-6.568, 6.069, -14.215], [-6.583, 2.275, -14.2], [-4.88, 0.459, -13.184], [-4.808, 4.143, -13.168], [-1.41, 6.048, -12.751], [-0.154, 2.303, -12.724], [-7.247, 4.513, -11.688], [-7.75, 7.272, -11.677], [-3.644, 5.952, -11.346], [-2.229, 3.86, -9.576], [-4.282, 7.48, -9.301], [-6.564, 3.776, -9.289], [-8.614, 0.094, -9.232], [-6.463, 6.29, -8.366], [-8.84, 2.646, -8.424], [-2.066, 6.216, -8.372], [-4.233, 2.59, -8.452], [-6.519, 6.273, -5.757], [-8.692, 2.509, -5.757], [-2.173, 6.273, -5.757], [-4.346, 2.509, -5.757], [-4.346, 0.0, -4.877], [-6.519, 3.764, -4.877], [0.0, 0.0, -4.877], [-2.173, 3.764, -4.877], [-4.346, 0.0, -2.212], [-6.519, 3.764, -2.212], [0.0, 0.0, -2.212], [-2.173, 3.764, -2.212], [-6.519, 6.273, -1.332], [-8.692, 2.509, -1.332], [-2.173, 6.273, -1.332], [-4.346, 2.509, -1.332], [-6.519, 6.273, 1.332], [-8.692, 2.509, 1.332], [-2.173, 6.273, 1.332], [-4.346, 2.509, 1.332], [-4.346, 0.0, 2.212], [-6.519, 3.764, 2.212], [0.0, 0.0, 2.212], [-2.173, 3.764, 2.212], [-4.346, 0.0, 4.877], [-6.519, 3.764, 4.877], [0.0, 0.0, 4.877], [-2.173, 3.764, 4.877], [-6.519, 6.273, 5.757], [-8.692, 2.509, 5.757], [-2.173, 6.273, 5.757], [-4.346, 2.509, 5.757], [-6.594, 6.181, 8.415], [-8.684, 2.522, 8.441], [-2.201, 6.25, 8.682], [-4.314, 2.516, 8.396], [-4.464, 0.013, 9.097], [-8.673, 0.028, 9.206], [-6.517, 3.696, 9.393], [-2.153, 3.658, 9.419], [-8.377, 4.822, 11.685], [-4.938, 6.539, 11.734], [-5.413, 2.625, 11.768], [-0.267, 0.807, 11.972], [-2.512, 3.817, 12.118], [-2.184, 6.373, 12.187], [-7.478, 2.71, 13.248], [-7.251, 6.529, 13.26], [-4.61, 4.516, 13.614], [-4.635, 0.839, 13.692], [-1.064, 4.557, 14.462], [-1.065, 0.778, 14.647], [-2.993, 6.45, 14.705], [-3.022, 2.645, 14.78], [-6.892, 4.572, 15.062], [-6.895, 0.852, 15.11], [-8.233, 6.443, 15.849], [-8.279, 2.708, 15.875], [-3.416, 4.562, 16.184], [-3.434, 0.805, 16.246], [-5.382, 6.449, 16.281], [-5.399, 2.709, 16.324], [-1.842, 2.695, 17.353], [-1.828, 6.44, 17.308], [-7.793, 0.809, 17.78], [-7.786, 4.576, 17.782], [-4.227, 0.81, 18.821], [-4.224, 4.575, 18.807], [-6.191, 2.693, 18.91], [-6.187, 6.457, 18.894], [-1.379, 0.804, 19.244], [-1.373, 4.575, 19.245], [-2.705, 2.689, 20.036], [-2.702, 6.457, 20.027], [-6.583, 0.808, 20.391], [-6.581, 4.576, 20.395], [-8.548, 2.69, 20.469], [-8.545, 6.456, 20.468], [-4.985, 2.688, 21.521], [-4.983, 6.459, 21.516], [-2.246, 0.807, 21.953], [-2.253, 4.576, 21.931]]}, "structure_relaxed_in_r2scan": {"lattice_angstrom": [[0.0, 7.528, 0.0], [-8.692, 0.0, 0.0], [1.133, -1.514, 40.336]], "species": ["Hf", "Hf", "Si", "Si", "Si", "Si", "Si", "Si", "Si", "Hf", "Hf", "Si", "Hf", "Hf", "Hf", "Hf", "Se", "Se", "Se", "Se", "Cd", "Cd", "Cd", "Se", "Se", "Se", "Se", "Cd", "Cd", "Cd", "Cd", "Se", "Se", "Se", "Se", "Cd", "Cd", "Cd", "Cd", "Se", "Se", "Se", "Se", "Cd", "Cd", "Cd", "Cd", "Se", "Se", "Se", "Se", "Cd", "Cd", "Cd", "Cd", "Se", "Se", "Se", "Se", "Cd", "Cd", "Cd", "Cd", "Se", "Se", "Se", "Se", "Cd", "Cd", "Cd", "Cd", "Se", "Se", "Se", "Se", "Se", "Hf", "Hf", "Hf", "Hf", "Hf", "Hf", "Hf", "Si", "Si", "Si", "Si", "Si", "Si", "Si", "Si", "Hf", "Hf", "Hf", "Hf", "Hf", "Hf", "Hf", "Hf", "Si", "Si", "Si", "Si", "Si", "Si", "Si", "Si", "Hf", "Hf", "Hf", "Hf", "Hf", "Hf"], "cartesian_positions_angstrom": [[-8.623, 2.309, -17.338], [-8.635, 6.067, -17.297], [-1.864, 0.425, -17.267], [-1.871, 4.185, -17.261], [-5.747, 2.307, -16.911], [-5.79, 6.07, -16.918], [-7.129, 0.431, -16.099], [-7.12, 4.183, -16.083], [-2.334, 6.07, -15.728], [-4.273, 4.225, -15.79], [-4.27, 0.389, -15.797], [-2.27, 2.308, -15.698], [-0.672, 0.383, -14.582], [-0.67, 4.229, -14.578], [-6.57, 6.08, -14.262], [-6.62, 2.294, -14.222], [-4.861, 0.526, -13.241], [-4.755, 4.087, -13.203], [-1.406, 6.063, -12.69], [-0.109, 2.324, -12.69], [-7.095, 4.555, -11.691], [-7.74, 7.246, -11.697], [-3.758, 6.166, -11.522], [-2.203, 3.799, -9.552], [-4.272, 7.437, -9.274], [-6.542, 3.725, -9.257], [-8.616, 0.057, -9.209], [-6.471, 6.248, -8.378], [-8.832, 2.605, -8.432], [-2.063, 6.158, -8.4], [-4.225, 2.55, -8.473], [-6.519, 6.273, -5.757], [-8.692, 2.509, -5.757], [-2.173, 6.273, -5.757], [-4.346, 2.509, -5.757], [-4.346, 0.0, -4.877], [-6.519, 3.764, -4.877], [0.0, 0.0, -4.877], [-2.173, 3.764, -4.877], [-4.346, 0.0, -2.212], [-6.519, 3.764, -2.212], [0.0, 0.0, -2.212], [-2.173, 3.764, -2.212], [-6.519, 6.273, -1.332], [-8.692, 2.509, -1.332], [-2.173, 6.273, -1.332], [-4.346, 2.509, -1.332], [-6.519, 6.273, 1.332], [-8.692, 2.509, 1.332], [-2.173, 6.273, 1.332], [-4.346, 2.509, 1.332], [-4.346, 0.0, 2.212], [-6.519, 3.764, 2.212], [0.0, 0.0, 2.212], [-2.173, 3.764, 2.212], [-4.346, 0.0, 4.877], [-6.519, 3.764, 4.877], [0.0, 0.0, 4.877], [-2.173, 3.764, 4.877], [-6.519, 6.273, 5.757], [-8.692, 2.509, 5.757], [-2.173, 6.273, 5.757], [-4.346, 2.509, 5.757], [-6.55, 6.302, 8.364], [-8.685, 2.532, 8.415], [-2.213, 6.287, 8.528], [-4.305, 2.609, 8.426], [-4.434, 0.092, 9.15], [-8.694, 0.027, 9.215], [-6.524, 3.799, 9.392], [-2.096, 3.759, 9.468], [-8.126, 4.823, 11.4], [-4.771, 6.54, 11.754], [-5.34, 2.591, 11.842], [-0.264, 0.768, 12.009], [-2.321, 3.803, 12.19], [-2.084, 6.323, 12.292], [-7.514, 2.77, 13.228], [-7.254, 6.424, 13.277], [-4.532, 4.465, 13.642], [-4.642, 0.827, 13.739], [-1.086, 4.552, 14.712], [-1.061, 0.75, 14.722], [-3.014, 6.429, 14.764], [-3.019, 2.602, 14.836], [-6.874, 4.55, 15.08], [-6.907, 0.83, 15.091], [-8.228, 6.429, 15.889], [-8.264, 2.671, 15.89], [-3.444, 4.537, 16.269], [-3.449, 0.787, 16.327], [-5.387, 6.437, 16.301], [-5.411, 2.678, 16.357], [-1.846, 2.678, 17.4], [-1.837, 6.424, 17.358], [-7.826, 0.795, 17.785], [-7.81, 4.547, 17.789], [-4.279, 0.791, 18.867], [-4.274, 4.553, 18.85], [-6.228, 2.679, 18.932], [-6.222, 6.434, 18.909], [-1.403, 0.789, 19.28], [-1.398, 4.555, 19.273], [-2.771, 2.672, 20.069], [-2.765, 6.435, 20.054], [-6.645, 0.79, 20.422], [-6.643, 4.556, 20.425], [-8.583, 2.672, 20.5], [-8.578, 6.433, 20.485], [-5.055, 2.669, 21.545], [-5.052, 6.441, 21.534], [-2.318, 0.79, 21.954], [-2.323, 4.555, 21.94]]}}], "notes_on_the_results": {"notes": ["in cells 1 and 2 the two interfaces together are rich in the semiconductor's anions, as the search could choose among a face's endings and add atoms; a real contact with fewer to draw on could have another barrier", "at electron barriers under 0.16 eV the Fermi level is inside r²SCAN's own conduction band, whose electrons may hold the barrier up", "a negative interface energy may mean that the two crystals gain by reacting, or may come from where a free chemical potential was put in its range. The barrier is that of the arrangements found, and another search could give a different one", "the search could add or remove atoms at the chemical potentials given, as if from a reservoir, and the interface energy includes what that gained; had the two crystals been their only source, with pure elements left over, the same cells would give 1.24 J/m², or less if those elements reacted in turn", "the calculated gap is 0.2 to 0.4 eV narrower than the measured one"]}, "run_times": ["structure search with the learned potential PET-MAD, 3 runs (86 to 132 atoms): 343 to 704 s each on 16 vCPUs (AMD EPYC, Intel Xeon).", "r²SCAN relaxation in our DFT code, 2 runs (113 to 132 atoms): 208 to 287 s each on 16 vCPUs (AMD EPYC, Intel Xeon).", "r²SCAN single point in our DFT code (132 atoms): 1,386 s on 16 vCPUs (AMD EPYC).", "r²SCAN single point in our DFT code (113 atoms): 348 s on 16 vCPUs (Intel Xeon)."]}